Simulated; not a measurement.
{"formula": "Mn(CO3)(O2)", "space_group": "P1", "property": "relaxed structure and formation energy", "method": {"name": "r²SCAN+U+rVV10 (U = 1.7 eV on Mn)", "program": "dft", "known_error": "On layered crystals in our tests, it missed measured formation enthalpies by 0.08 eV per atom and volumes by 1.9% on average. Its competing phases and elements may have used any of our builds. Put on one zero, their energies agreed within 0.13 meV per atom in nine of ten, but about one magnetic run in fifty ended in another state."}, "notes": ["The hull is built from a list of measured and predicted phases of these elements, in the same method. Most of those were relaxed by a learned potential and then loosely by DFT, which in a few left the potential's cell as it was.", "The energies of the metals with a U, and of O₂, F₂ and Cl₂, each have a shift that is fitted to measured formation enthalpies.", "A label such as O1 counts that element's sites, in the structure's order.", "The formation energy is relative to Mn's fitted energy, graphite and O₂'s fitted energy.", "Our list of phases has no other structure of this formula, so none was compared.", "In our tests on oxides, the gap in r²SCAN with a U missed measured ones by 0.5 eV on average, and was about as often too wide as too narrow.", "r²SCAN+U+rVV10 can choose the wrong magnetic order, or give one to a crystal that really has none."], "caution": "Some of these results are doubtful; see the notes after them.", "values": {"formation_energy_eV_per_atom": -1.206, "energy_above_hull_meV_per_atom": 194, "band_gap_eV": 1.05, "gap_is_direct": false, "least_direct_gap_eV": 1.21, "density_g_per_cm3": 2.87, "volume_Å3_per_atom": 12.13, "magnetic_order": "ferrimagnetic", "kind_of_order_is_decided_in_this_method": true, "net_moment_μB_per_formula_unit": 3.0, "dimensions_of_bonding": 2, "is_polar": true, "nearest_neighbours_Å": {"O–O": 1.22, "C–O": 1.26, "Mn–O": 2.1}, "neighbours": {"Mn": "6 O at 2.10 to 2.32 Å", "C": "3 O (1 at 1.26 and 2 at 1.30 Å)", "O1": "1 O at 1.22 Å and 1 Mn at 2.13 Å (O–O–Mn 124°)", "O2": "1 O at 1.22 Å", "O3 and O4": "1 C at 1.30 Å and 2 Mn at 2.10 to 2.32 Å", "O5": "1 C at 1.26 Å and 1 Mn at 2.12 Å (C–O–Mn 93°)"}, "shortest_distances_of_other_pairs_Å": {"Mn–C": 2.52, "Mn–Mn": 3.33}, "lowest_mixture_of_other_formulas": [{"formula": "CO2", "space_group": "Pa-3", "share_of_atoms": 0.429, "formation_energy_eV_per_atom": -1.419, "structure_is_from": "the Materials Project"}, {"formula": "MnO2", "space_group": "P4_2/mnm", "share_of_atoms": 0.429, "formation_energy_eV_per_atom": -1.849, "structure_is_from": "the Materials Project"}, {"formula": "O2", "share_of_atoms": 0.143}], "energy_above_that_mixture_meV_per_atom": 194}, "structure": {"cell": {"a": 3.33, "b": 4.645, "c": 5.649, "alpha": 79.46, "beta": 98.73, "gamma": 92.14}, "sites": [["Mn", "1a", 0, 0, 0], ["C", "1a", 0.5703, 0.5589, 0.9244], ["O", "1a", 0.1242, 0.0443, 0.3727], ["O", "1a", 0.0043, 0.2453, 0.4553], ["O", "1a", 0.4701, 0.6811, 0.0958], ["O", "1a", 0.4979, 0.2808, 0.928], ["O", "1a", 0.7647, 0.7059, 0.7669]], "relaxed_in": "r²SCAN+U+rVV10 (U = 1.7 eV on Mn)", "before_relaxation": {"source": "a calculated one from the Alexandria database", "space_group": "P1", "cell": {"a": 3.391, "b": 4.722, "c": 6.273, "alpha": 95.45, "beta": 98.98, "gamma": 92.69}, "sites": [["Mn", "1a", 0, 0, 0], ["C", "1a", 0.5717, 0.5336, 0.9325], ["O", "1a", 0.0662, 0.0141, 0.4822], ["O", "1a", 0.1171, 0.1818, 0.3459], ["O", "1a", 0.4806, 0.7178, 0.085], ["O", "1a", 0.4944, 0.2595, 0.9397], ["O", "1a", 0.7629, 0.6217, 0.7896]]}}, "notes_on_the_results": {"notes": ["A learned potential took the first steps in at least one of the crystal's relaxations, and DFT finished the one that gave this structure. No distortion of lower symmetry was looked for, except any that an order of spins or orbitals brings, so the crystal may be unstable against one.", "The crystal's relaxation moved far from the starting structure.", "The strongest bonds, judged by their lengths, form layers, and the shortest contact between those is O–O at 2.87 Å.", "The crystal holds O₂ or O₃ units that are hardly reduced. They gain from oxygen's fitted energy without having reacted, so it looks more stable than it is.", "Occupations of the d shells' natural orbitals, out of 1 for each spin, with U = 1.7 eV on Mn: Mn, majority 1.00 × 2, 0.99, 0.98, 0.91 and minority 0.11, 0.09, 0.04, 0.03 × 2.", "The band gap is indirect, from Γ to the zone-boundary point k = (0, 0.5, 0.5). Both edges of the gap belong to the majority spin. The least direct gap within one spin lies at the zone-boundary point k = (0, 0.5, 0.5). Here k is in the reciprocal axes of the conventional cell."]}, "run_times": {"relaxation_and_ground_state": ["The learned potential PET-OMat, first guess at the structure, which DFT may not use (7 atoms): 10 s on 4 vCPUs (AMD EPYC).", "r²SCAN+U+rVV10 single point, 67 runs (spin-polarised): from 8 s (14 atoms, 30 k-points, light settings) to 3.9 min (14 atoms, 165 k-points, light settings) on 4 vCPUs, summing to 85 min.", "r²SCAN+U+rVV10 single point, 39 runs (spin-polarised): from 6 s (7 atoms, 192 k-points, light settings) to 27 s (28 atoms, 96 k-points, light settings) on 16 vCPUs, summing to 7.8 min.", "r²SCAN+U+rVV10 relaxation, 26 runs (spin-polarised): from 10 s (14 atoms, 4×4×4 k-mesh, 2 steps) to 2.9 min (28 atoms, 4×4×4 k-mesh, 14 steps) on 16 vCPUs, summing to 21 min.", "r²SCAN+U+rVV10 relaxation, 7 runs (spin-polarised): from 61 s (14 atoms, 56 k-points, 2 steps) to 4.4 min (14 atoms, 108 k-points, 13 steps) on 4 vCPUs (Intel Xeon), summing to 16 min.", "r²SCAN+U+rVV10 search for the lowest filling of the orbitals, 2 runs (spin-polarised, light settings): 21 s (7 atoms, 30 k-points) and 57 s (14 atoms, 20 k-points) on 4 vCPUs (AMD EPYC).", "r²SCAN+U+rVV10 single point with band energies, 2 runs (7 atoms, 480 k-points, spin-polarised): 81 s (bands at 371 k-points) and 1.7 min (bands at 37 k-points) on 4 vCPUs (Intel Xeon).", "Together these used 15 vCPU-hours."]}}